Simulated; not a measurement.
{"formula": "BaRu3O12", "space_group": "R3c", "property": "phonon spectrum", "method": {"name": "harmonic phonons by finite displacements in r²SCAN", "program": "Our DFT code for the forces and phonopy 4.13 for the interpolation, with our own scripts for the force constants and sums", "known_error": "In our tests of r²SCAN, 11 of 136 crystals with a measured structure had an imaginary mode, and in 7 crystals whose lowest mode was at 20i to 73i cm⁻¹, VASP's lay within 9 cm⁻¹ of it."}, "notes": ["The electrons are smeared by 0.15 eV, which weakens any anomaly that comes from the Fermi surface.", "The zone's boundary is listed only where a wave doubles the cell.", "r²SCAN can invent an imaginary mode in a magnetic metal: in our test it gave a stable ferromagnet (hcp Co) a large one, in two programs.", "The k-points can move a metal's low modes far: in our tests a denser mesh raised one by half in one metal, and made a large imaginary one real in another.", "The spectrum is that of this magnetic state, and weak moments that the real metal lacks could hide an instability.", "A negative frequency is an imaginary one.", "Wavevectors q are in the reciprocal axes of the conventional cell.", "The remaining notes are on the crystal's structure and ground state.", "Without a U, r²SCAN can turn an insulating oxide or halide with moments into a metal.", "r²SCAN can give a metal moments that are too large, or that the real one lacks, and can choose the wrong order."], "caution": "Some of these results are doubtful; see the notes after them.", "structure": {"cell": {"a": 8.869, "c": 31.232}, "sites": [["Ba", "6a", 0, 0, 0], ["Ru", "18b", 0.01, 0.318, 0.1051], ["O", "18b", 0.0273, 0.4727, 0.8175], ["O", "18b", 0.0686, 0.2346, 0.0629], ["O", "18b", 0.0915, 0.5375, 0.0978], ["O", "18b", 0.093, 0.5397, 0.4468]], "relaxed_in": "r²SCAN", "starting_structure": "a calculated one from the Alexandria database"}, "values": {"has_imaginary_modes": null, "highest_frequency_cm-1": 969, "optical_frequencies_at_gamma_cm-1": [-14, -14, -8, -8, 23, 26, 26, 29, 32, 32, 32, 41, 45, 45, 51, 51, 57, 57, 66, 74, 85, 85, 90, 90, 90, 94, 95, 106, 106, 115, 115, 116, 121, 121, 126, 130, 130, 132, 140, 199, 199, 203, 203, 219, 221, 263, 263, 265, 267, 270, 270, 297, 297, 300, 300, 307, 307, 311, 311, 314, 316, 316, 321, 338, 338, 338, 338, 340, 340, 822, 822, 826, 826, 855, 882, 882, 882, 890, 890, 896, 896, 899, 899, 901, 905, 922, 928, 956, 956, 957, 957, 966, 967], "frequencies_at_zone_boundary_cm-1": {"q = (0, 1/2, 1)": [-12, -6, -4, -4, 9, 14, 18, 20, 25, 26, 26, 28, 30, 38, 38, 45, 52, 53, 57, 60, 63, 67, 72, 73, 84, 85, 90, 90, 93, 95, 107, 111, 111, 116, 118, 121, 123, 124, 126, 131, 134, 138, 199, 200, 206, 207, 217, 217, 259, 259, 267, 267, 273, 273, 297, 297, 298, 300, 307, 308, 310, 310, 315, 316, 317, 319, 337, 337, 339, 339, 340, 341, 823, 832, 835, 841, 847, 860, 882, 884, 887, 890, 897, 897, 899, 901, 902, 903, 924, 925, 954, 955, 958, 958, 968, 969], "q = (0, 0, 3/2)": [-12, -12, -12, -12, 23, 23, 23, 23, 24, 24, 29, 29, 35, 35, 35, 35, 54, 54, 54, 54, 58, 58, 75, 75, 87, 87, 87, 87, 95, 95, 112, 112, 112, 112, 124, 124, 126, 126, 126, 126, 135, 135, 201, 201, 201, 201, 220, 220, 266, 266, 266, 266, 266, 266, 298, 298, 298, 298, 309, 309, 309, 309, 316, 316, 318, 318, 338, 338, 338, 338, 340, 340, 824, 824, 824, 824, 868, 868, 886, 886, 886, 886, 898, 898, 898, 898, 903, 903, 926, 926, 956, 956, 956, 956, 967, 967], "q = (1/2, 0, 1/2)": [-3, -3, 8, 8, 15, 15, 21, 21, 26, 26, 30, 30, 38, 38, 45, 45, 53, 53, 55, 55, 60, 60, 68, 68, 84, 84, 88, 88, 95, 95, 113, 113, 115, 115, 118, 118, 126, 126, 127, 127, 134, 134, 199, 199, 207, 207, 217, 217, 259, 259, 266, 266, 274, 274, 298, 298, 299, 299, 307, 307, 311, 311, 316, 316, 318, 318, 337, 337, 339, 339, 340, 340, 827, 827, 834, 834, 859, 859, 883, 883, 886, 886, 897, 897, 900, 900, 903, 903, 924, 924, 955, 955, 957, 957, 968, 968]}, "dispersion_cm-1": {"(ζ, 0, 0)": {"ζ = 0": [-14, -14, -8, -8, 0, 0, 0, 23, 26, 26, 29, 32, 32, 32, 41, 45, 45, 51, 51, 57, 57, 66, 74, 85, 85, "…", 928, 956, 956, 957, 957, 966, 967], "ζ = 3/4*": [-12, -9, -8, -7, 12, 18, 21, 22, 23, 26, 30, 33, 34, 36, 39, "…", 956, 957, 957, 968, 968], "ζ = 3/2": [-12, -6, -4, -4, 9, 14, 18, 20, 25, 25, 26, 28, 30, 38, 38, "…", 955, 957, 958, 968, 969]}, "(ζ, ζ, 0)": {"ζ = 0": [-14, -14, -8, -8, 0, 0, 0, 23, 26, 26, 29, 32, 32, 32, 41, 45, 45, 51, 51, 57, 57, 66, 74, 85, 85, "…", 928, 956, 956, 957, 957, 966, 967], "ζ = 1/24*": [-14, -13, -8, -8, 4, 5, 7, 23, 25, 26, 28, 32, 32, 33, 41, "…", 956, 957, 957, 967, 967], "ζ = 1/3*": [-9, -4, 6, 8, 11, 12, 18, 22, 26, 27, 28, 29, 35, 36, 43, "…", 924, 924, 954, 954, 958, 958, 969, 969], "ζ = 1/2": [-12, -6, -4, -4, 9, 14, 18, 20, 25, 25, 26, 28, 30, 38, 38, "…", 955, 957, 958, 968, 969]}, "(0, 0, ζ)": {"ζ = 0": [-14, -14, -8, -8, 0, 0, 0, 23, 26, 26, 29, 32, 32, 32, 41, 45, 45, 51, 51, 57, 57, 66, 74, 85, 85, "…", 928, 956, 956, 957, 957, 966, 967], "ζ = 1/2*": [-14, -14, -9, -9, 9, 9, 12, 23, 26, 26, 29, 32, 32, 32, 43, 43, 43, 52, 52, 57, 57, 65, 74, 86, 86, "…", 928, 956, 956, 957, 957, 967, 967], "ζ = 3/4*": [-14, -14, -9, -9, 14, 14, 17, 24, 26, 26, 29, 31, 32, 32, 41, 41, 46, 52, 52, 57, 57, 65, 74, "…", 928, 956, 956, 957, 957, 967, 967], "ζ = 3/2": [-12, -12, -12, -12, 23, 23, 23, 23, 24, 24, 29, 29, 35, 35, 35, 35, 54, 54, 54, 54, 58, 58, 75, 75, 87, 87, 87, 87, 95, 95, 112, 112, 112, 112, 124, 124, 126, 126, 126, 126, 135, 135, 201, 201, 201, 201, "…", 898, 898, 898, 898, 903, 903, 926, 926, 956, 956, 956, 956, 967, 967]}}, "density_of_states": {"bin_width_cm-1": 50, "percent_of_modes": [14, 14, 12, 2, 5, 10, 15, 0, 0, 0, 0, 0, 0, 0, 0, 0, 4, 9, 5, 6], "percent_imaginary": 2.9}, "mean_frequency_cm-1": null, "zero_point_energy_meV_per_atom": null, "vibrational_entropy_J_per_K_mol_atoms": null, "isochoric_heat_capacity_J_per_K_mol_atoms": null}, "ground_state": {"method": "r²SCAN", "program": "our DFT code", "energy_above_hull_meV_per_atom": 123, "magnetic_order": "ferromagnetic", "kind_of_order_is_decided_in_this_method": false}, "notes_on_the_results": {"notes": ["The force constants are from frozen waves at 4 distinct wavevectors, on a superlattice that is at least 17 Å across. The softest waves were calculated again with more k-points. One more wave was calculated, where the interpolation was imaginary. 2 further waves were calculated apart, and the interpolation doesn't use them.", "It isn't settled whether any mode is imaginary. The lowest calculated mode is 14i cm⁻¹ at Γ. That mode's stiffness is within the calculation's noise of zero. It has 56% of its kinetic energy on Ru and 44% on O. O moves furthest.", "The sums over the modes don't count as values, since they need every mode to be real, which is in doubt. With every imaginary mode, which is 2.9% of all, taken as a real one of the same size, the sums over the zone give a mean frequency of 344 cm⁻¹, a zero-point energy of 63.9 meV per atom, and at 298 K an entropy of 33.0 and a heat capacity of 19.0 J/(K·mol of atoms). The lowest gap in the spectrum runs from 96 to 106 cm⁻¹.", "It's calculated as a metal, without LO–TO splitting, so if the real crystal has a gap, the top of each band of modes may be too low.", "The forces are those of its calculated ferromagnetic order at 0 K.", "The dispersion's lines are in the reciprocal axes of the conventional cell, and run from Γ up to the wave that doubles the primitive cell. A point with * is interpolated, which is least sure for the lowest branches, and can make a real mode imaginary. Here the interpolation may well make the lowest modes too soft. Only the lowest and the highest modes are listed, and … stands for the rest.", "The remaining notes are on the crystal's structure and ground state.", "The magnetic order is undecided, since the lowest states are too close to rank with confidence.", "The ground state's Fermi level lies about 0.1 eV above a gap of about 2.6 eV, with 4 electrons between them for every 32 atoms."]}, "run_times": {"this_property": ["Our DFT code, r²SCAN single point, 375 runs (spin-polarised): from 85 s (32 atoms, 128 k-points) to 13 min (64 atoms, 64 k-points) on 16 vCPUs, summing to 45 h.", "Our DFT code, r²SCAN single point, 336 runs (spin-polarised): from 4.6 min (96 atoms, 36 k-points) to 21 min (64 atoms, 144 k-points) on 32 vCPUs, summing to 45 h.", "phonopy, phonon spectrum and thermal properties from given force constants (32 atoms): 2 s on 4 vCPUs (AMD EPYC).", "phonopy, phonon density of states from given force constants (32 atoms): 2 s on 4 vCPUs (AMD EPYC).", "phonopy, phonon dispersion from given force constants (32 atoms): 2 s on 4 vCPUs (AMD EPYC).", "Together these used 2152 vCPU-hours."]}}